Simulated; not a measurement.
{"formula": "Li3CuV4O12", "space_group": "C2", "property": "band gap", "method": {"name": "HSE06, without phonons or spin–orbit coupling, but for the values that name the coupling", "program": "dft", "known_error": "In our tests on nine compounds of Cu with an early transition metal, HSE06 was usually too wide, by 0.3 eV on average, and in two such oxides of Ag it was within 0.25."}, "notes": ["HSE06's band edges were sought on its k-mesh, at points where the ground state's bands lie at or near their edges, and where its own levels pointed to a narrower gap. So a place that symmetry doesn't fix is usually taken from those bands, and is only rough.", "Coordinates of k are in the reciprocal axes of the conventional cell.", "The remaining notes are on the crystal's structure and ground state.", "r²SCAN binds monovalent Cu in oxides too weakly against divalent Cu and the metal, by about 0.1 eV for each Cu atom in our test against measurement. So it makes Cu₂O unstable against CuO and Cu, though the real one is stable."], "caution": "The crystal's structure or ground state is in some doubt; see the notes after the results.", "structure": {"cell": {"a": 10.424, "b": 9.877, "c": 5.587, "beta": 116.1}, "sites": [["Li", "2a", 0, 0.0361, 0], ["Li", "2a", 0, 0.3885, 0], ["Li", "2b", 0, 1, 0.5], ["Cu", "2b", 0, 0.3393, 0.5], ["V", "4c", 0.1948, 0.7832, 0.9905], ["V", "4c", 0.1964, 0.6035, 0.491], ["O", "4c", 0.121, 0.4546, 0.3671], ["O", "4c", 0.1184, 0.9299, 0.8656], ["O", "4c", 0.1265, 0.2988, 0.8673], ["O", "4c", 0.1272, 0.0919, 0.3744], ["O", "4c", 0.1424, 0.7278, 0.2358], ["O", "4c", 0.1441, 0.6577, 0.7382]], "relaxed_in": "r²SCAN", "starting_structure": "a calculated one from the Alexandria database"}, "values": {"band_gap_eV": 1.94, "gap_type": "indirect, but nearly direct", "valence_top_at": "zone-boundary point k = (0, 1, 0)", "conduction_bottom_at": "near k = (0.77, 0, −0.21)", "least_direct_gap_eV": 1.97, "least_direct_gap_at": "near k = (0.85, 0, −0.19)", "band_gap_with_spin_orbit_eV": 1.92}, "ground_state": {"method": "r²SCAN", "program": "dft", "energy_above_hull_meV_per_atom": 5, "band_gap_eV": 1.07, "magnetic_order": "none"}, "notes_on_the_results": {"notes": ["The gap with spin–orbit coupling is HSE06's, less the 0.02 eV that the coupling takes from the gap in r²SCAN on this structure.", "The remaining notes are on the crystal's structure and ground state.", "The crystal's relaxation moved far from the starting structure."]}, "run_times": {"this_property": ["HSE06 single point with band energies (20 atoms, 75 k-points, bands at 7 k-points): 99 s on 16 vCPUs (Intel Xeon).", "r²SCAN+SOC single point with band energies (20 atoms, 36 k-points, with a search for the band edges over many further k-points): 92 s on 16 vCPUs (Intel Xeon).", "Together these used 51 vCPU-minutes.", "Of these, the runs added for a study of the band edges with spin–orbit coupling (methods run: r²SCAN+SOC) used 25 vCPU-minutes.", "A calculation may also rest on runs that weren't added for it."]}}